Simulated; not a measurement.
{"formula": "RuOF2", "space_group": "P2_1/c", "property": "refractive index and optical absorption", "method": {"name": "r²SCAN by independent particles, moved to HSE06's gap, without excitons, local fields, phonons or spin–orbit coupling", "program": "dft", "known_error": "We have no test on magnets, and in our tests on 54 other crystals with direct gaps over 1.2 eV, it missed the refractive index measured below the gap by 3% on average."}, "notes": ["The onsets share the error of HSE06's gap. In our one test on a magnet of a 4d or 5d metal HSE06's gap was about 2 eV wider than the measured one, and in 44 magnetic insulators of 3d metals it missed by 0.7 eV on average.", "The remaining notes are on the crystal's structure and ground state.", "r²SCAN can choose the wrong magnetic order, or give one to a crystal that really has none."], "caution": "Some of these results are doubtful; see the notes after them.", "values": {"refractive_index_at_long_wavelengths": 2.5, "electronic_permittivity": 6.25, "refractive_index_at_589_nm": 3.32, "refractive_index_at_589_nm_by_polarisation": {"along a": 2.25, "perpendicular to the ab plane": 3.24, "along b": 4.18}, "birefringence_at_long_wavelengths": 0.926, "birefringence_at_589_nm": 1.922, "abbe_number": null, "onset_of_direct_absorption_at_1_per_μm_eV": 2.13, "onset_above_band_gap_eV": 0.1, "onset_of_direct_absorption_at_10_per_μm_eV": 2.23, "direct_absorption_at_589_nm_per_μm": 0, "efficiency_of_an_ideal_solar_cell_0.5_μm_thick_by_direct_absorption_percent": 18.7}, "structure": {"cell": {"a": 5.285, "b": 4.674, "c": 9.688, "beta": 120.58}, "sites": [["Ru", "4e", 0.1532, 0.0146, 0.394], ["O", "4e", 0.1467, 0.2164, 0.7599], ["F", "4e", 0.1514, 0.7183, 0.0752], ["F", "4e", 0.4875, 0.7115, 0.9123]], "relaxed_in": "r²SCAN", "starting_structure": "a calculated one from the Alexandria database"}, "ground_state": {"method": "r²SCAN", "program": "dft", "energy_above_hull_meV_per_atom": 55, "magnetic_order": "antiferromagnetic"}, "notes_on_the_results": {"notes": ["Every transition is moved up by 1.48 eV, which makes the least direct gap 2.13 eV, as in HSE06. The band gap in HSE06 is 2.03 eV, and without phonons nothing is absorbed between the two.", "The transition across r²SCAN's least direct gap is forbidden or nearly so: its Kane energy 2|p|²/m is under 0.01 eV. No transition at that point up to 3.0 eV higher has a mean Kane energy of 1 eV. But absorption is strong just above that gap, so the transition across the least direct gap doesn't describe the edge.", "The polarisations' onsets lie close together: their spread, from where one reaches 1 per μm to where all do, is 0.04 eV.", "Up to 9 eV, the mean ε₂, smoothed by 0.1 eV, has peaks of 9.9 at 2.8 eV and 3.9 at 5.9 eV.", "The mean index rises by 0.3247 from 656 to 486 nm, for an Abbe number of 7.2, which doesn't count, since the crystal absorbs at or near those wavelengths.", "Sunlight (AM1.5G) offers 13.9 mA/cm² above the band gap of 2.03 eV, of which a film 500 nm thick on a mirror, with no reflection at its front, absorbs 11.8 by direct transitions. With only the radiative loss of a perfect absorber with that gap, a film's efficiency would be 18.7%. That is as uncertain as the absorption near the edge.", "The shift exceeds the gap that it corrects, so the strength of the absorption near the edge is uncertain. Where that absorption is strong, the index is uncertain too, even at long wavelengths. In a magnet one shift for all transitions is crude, and those within an ion's own shell, which colour many such crystals, are missing.", "The remaining notes are on the crystal's structure and ground state.", "The crystal's relaxation began in space group Pnna with 16 atoms in the primitive cell, and didn't keep that symmetry.", "Another structure of this formula, one from OQMD in space group Immm, lies 34 meV per atom below the crystal.", "Against the structure on which the magnetic orders were first compared, the lowest one's relaxation strains the crystal by up to 2.6% and shifts atoms by up to 0.19 Å.", "Without a U, the gap in r²SCAN of a compound with moments on an open d shell can be several times too narrow.", "The ground state leaves out spin–orbit coupling, which is strong on Ru, and can change or remove the moments, and with them the order and any gap."]}, "run_times": {"this_property": ["HSE06 single point with band energies (32 atoms, 30 k-points, bands at 8 k-points, spin-polarised): 57 s on 32 vCPUs (AMD EPYC).", "r²SCAN single point with independent-particle optics (32 atoms, 96 k-points, 24-point k-mesh for the optics, 275 bands, k·p interpolation between the k-points, spin-polarised): 94 s on 16 vCPUs (AMD EPYC).", "r²SCAN single point with independent-particle optics (32 atoms, 96 k-points, 1 k-point for the optics, 81 empty bands, spin-polarised): 1.8 min on 16 vCPUs (AMD EPYC).", "Together these used 84 vCPU-minutes."]}}